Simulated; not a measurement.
{"material": "amorphous Fe₅₆Ni₂₀Nb₁₆Co₈", "nominal_atomic_percent": {"Co": 8.0, "Fe": 56.0, "Nb": 16.0, "Ni": 20.0}, "how_its_cells_were_made": "The learned potential PET-OMat-S 1.0 cooled 4 melts of about 100 atoms (starting temperature 1600 to 2000 K) at 14 to 46 K/ps, with its pressure corrected to DFT's, to 45% of their starting temperature, and then to 300 K in a few ps. VASP, in r²SCAN at one k-point, with collinear spin from a ferromagnetic start, then relaxed each glass's atoms and volume at 0 K. So fast a quench leaves more disorder than a real glass has, and the composition may really crystallise or unmix.", "cell": "Number 3 of 4. One cell's values scatter about the glass's.", "atoms_in_the_cell": {"Co": 8, "Fe": 56, "Nb": 16, "Ni": 20}, "structure": {"method": "A learned potential's quench, relaxed in r²SCAN by VASP.", "cubic_cell_side_angstrom": 10.797, "positions_angstrom": {"Co": [[9.32, 8.45, 6.56], [8.27, 10.71, 9.8], [10.02, 3.99, 7.76], [7.18, 7.11, 7.32], [3.44, 2.8, 5.44], [6.68, 5.33, 6.0], [1.29, 1.04, 1.6], [2.56, 8.69, 5.34]], "Fe": [[0.86, 5.78, 2.74], [9.98, 2.03, 6.53], [10.56, 10.52, 0.17], [6.05, 7.06, 9.88], [5.77, 3.5, 7.29], [10.05, 9.38, 8.77], [7.29, 0.24, 4.01], [2.93, 0.42, 5.36], [1.37, 3.32, 9.11], [6.04, 9.46, 10.47], [6.3, 3.27, 4.71], [9.42, 0.14, 5.01], [1.62, 9.88, 9.06], [6.21, 0.12, 8.21], [0.71, 7.94, 7.29], [3.23, 4.15, 7.72], [6.88, 4.38, 2.55], [7.12, 1.36, 6.11], [0.0, 10.32, 2.95], [8.21, 3.65, 6.33], [7.27, 9.44, 6.03], [6.47, 8.73, 3.65], [4.61, 1.43, 6.9], [2.15, 4.28, 4.14], [7.73, 7.16, 4.99], [3.24, 9.66, 7.32], [8.72, 0.07, 7.39], [1.78, 8.15, 3.14], [2.14, 7.03, 1.07], [2.9, 2.23, 2.95], [7.28, 1.94, 2.25], [10.08, 6.71, 4.24], [7.78, 5.76, 0.22], [9.54, 4.16, 9.96], [0.87, 3.38, 2.29], [6.37, 1.03, 10.76], [4.01, 10.63, 9.31], [7.66, 8.88, 8.55], [1.85, 9.48, 0.89], [8.81, 1.78, 0.21], [2.15, 1.58, 7.52], [10.02, 6.19, 0.52], [3.01, 4.93, 1.78], [2.96, 7.15, 7.7], [5.11, 6.05, 7.93], [5.12, 10.19, 5.77], [10.4, 1.27, 8.88], [9.25, 6.8, 8.78], [6.88, 7.82, 1.34], [7.57, 5.03, 8.45], [10.48, 4.22, 4.61], [3.59, 8.28, 9.81], [8.71, 8.31, 10.66], [0.25, 8.81, 4.88], [5.55, 4.46, 9.64], [9.44, 5.93, 6.51]], "Nb": [[9.32, 4.1, 2.0], [4.94, 1.14, 3.79], [8.18, 10.27, 1.6], [0.85, 1.78, 4.44], [4.97, 2.92, 1.28], [10.38, 8.18, 1.88], [3.22, 5.52, 9.95], [0.6, 10.51, 6.68], [7.75, 2.34, 8.63], [4.24, 2.3, 9.33], [4.38, 7.85, 1.55], [0.8, 7.56, 9.9], [3.74, 0.37, 1.03], [1.5, 6.24, 5.6], [4.29, 5.14, 5.63], [4.96, 7.71, 5.7]], "Ni": [[2.58, 2.95, 0.52], [3.39, 6.52, 3.66], [8.28, 4.94, 4.32], [1.24, 3.65, 6.45], [8.82, 8.93, 3.85], [8.68, 2.43, 4.3], [0.97, 5.59, 8.21], [4.16, 9.21, 3.65], [5.77, 10.28, 2.04], [5.31, 8.67, 8.09], [0.98, 4.8, 0.24], [5.39, 5.55, 1.09], [2.3, 10.51, 3.27], [7.23, 3.49, 0.19], [9.78, 1.51, 2.38], [5.86, 6.31, 3.52], [4.5, 4.11, 3.38], [8.33, 6.61, 2.58], [0.16, 2.51, 0.19], [1.9, 1.09, 10.03]]}}, "density": {"method": "The volume that VASP's r²SCAN gave after the learned potential's quench.", "known_error": "Against 31 measured amorphous metals it was 3% high on average, and its root-mean-square error in a change was 9%.", "g_per_cm3": 8.26}}